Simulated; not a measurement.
{"formula": "LaRh5", "space_group": "Imma", "property": "optical response and colour of a metal", "method": {"name": "r²SCAN", "program": "dft", "known_error": "In our tests on 21 metals, its reflectance near 633 nm missed the measured one by 4 percentage points in the median, but by 19 to 28 in copper, TiN and AuAl₂, and in an earlier test by 38 in VN."}, "notes": ["The spectrum is that of independent particles, without local fields or spin–orbit coupling. The free electrons' damping isn't calculated, but taken as 0.1 eV. The transitions between bands are smeared by 0.1 eV, and their lifetimes, which would smooth peaks and dips, are left out.", "A reflectance is a flat surface's at normal incidence, and the colour is that of its mirror reflection in daylight. They and ε are means over polarisations. The film is free-standing and has that mean ε, and the sunlight is AM1.5G. The sphere is far smaller than the wavelength, and a value for a range is a mean over photon energy.", "r²SCAN misplaces the f levels of La, so the transitions from or to them are unreliable.", "The lowest plasmon is taken as the first energy at which ε₁ rises through zero with an ε₂ under 2, or under 5 if that zero is sharp. The strongest peak of energy loss can lie far higher. Over 8 eV ε₁ often grazes zero, so the plasmon can be many eV wide, and another zero could have counted. Its energy hasn't been tested against measurement."], "caution": "The crystal's structure or ground state is in some doubt; see the notes after the results.", "structure": {"cell": {"a": 8.448, "b": 9.211, "c": 5.339}, "sites": [["La", "4e", 0, 0.25, 0.7209], ["Rh", "4c", 0.25, 0.25, 0.25], ["Rh", "8f", 0.2708, 0, 0], ["Rh", "8h", 0, 0.0832, 0.197]], "relaxed_in": "r²SCAN", "starting_structure": "a guess, made by putting other elements into another crystal's structure, and relaxing or resizing it with learned potentials"}, "values": {"unscreened_plasma_energy_of_free_electrons_eV": 3.19, "least_unscreened_plasma_energy_over_polarisations_eV": 3.14, "polarisation_of_plasmon_and_onset": "none, as they are those of the mean ε", "lowest_plasmon_eV": 9.91, "interband_onset_eV": null, "reflectance_percent": {"450 nm": 63, "550 nm": 69, "633 nm": 68, "650 nm": 68}, "permittivity_at_633_nm": {"ε1": -13, "ε2": 31}, "interband_ε2": {"0.5 eV": 148, "0.75 eV": 84, "1 eV": 57, "1.25 eV": 46, "1.5 eV": 40, "2 eV": 30, "3 eV": 15, "5 eV": 7.9}, "plasmonic_quality_−ε1/ε2_at_633_nm": 0.4, "colour_CIELAB": {"L*": 86, "a*": -2, "b*": 4, "C*": 5}, "sunlight_absorbed_by_an_opaque_piece_percent": 30, "daylight_through_a_10_nm_film_percent": 15, "width_of_hyperbolic_range_eV": 0.0, "absorption_of_a_small_sphere_in_water_um2_per_um3": {"400 to 700 nm": 12, "700 to 1350 nm": 3.2}, "mean_interband_ε2_from_800_to_2500_nm": 67}, "ground_state": {"method": "r²SCAN", "program": "dft", "energy_above_hull_meV_per_atom": 26, "magnetic_order": "none"}, "notes_on_the_results": {"notes": ["The free electrons' plasma energy is 3.19 eV (3.3 along a, 3.1 along b and 3.2 along c). With the transitions between bands, the lowest plasmon lies at 9.91 eV, where the mean ε₁ rises through zero and ε₂, with the free electrons' part, is 0.87.", "The mean ε₂ of the transitions between bands is already over 1 at 0.3 eV, the lowest energy that is looked at, so no onset is given. A clear window, in which it stays under 1 just above the plasmon, is looked for only where the plasmon lies under 5 eV.", "At 633 nm, depending on the polarisation, it reflects 73% along a, 65% along b and 67% along c, a contrast of 8 points.", "The absorption of a small sphere of it in water has no strong, clear peak between 0.5 and 5 eV, but rises to 67 μm² per μm³ by 5 eV. The sphere's plasmon needs ε₁ near −3.5 and a small ε₂.", "The remaining notes are on the crystal's structure and ground state.", "Learned potentials relaxed some other structures of this formula and put them higher, and DFT didn't calculate them, so one may still be lower."]}, "run_times": {"this_property": ["r²SCAN single point with independent-particle optics (12 atoms, 288 k-points, 144-point k-mesh for the optics, 234 bands, k·p interpolation between the k-points): 3.8 min on 4 vCPUs (AMD EPYC)."]}}